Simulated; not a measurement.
{"series": "Reduction of Mn(III) with 1 × L, at a net charge of +2, to Mn(II), with no proton", "what_changes": "the ligand L", "about": "These values are gathered from the members' own records, and the series may have further members that aren't given here. A pair of members is compared in the methods that have both. The methods disagree on it if two put it in opposite orders, each by more than any stated margin, and it's otherwise too close to tell if one is within that margin. Signs are counted likewise. A percentage is null where the mean size is within the margin. Agreement between methods doesn't show that they're right.", "quantities": [{"quantity": "standard potential against the hydrogen electrode, in V, with 12 outer waters", "methods_and_checks": ["Single points in def2-TZVPD and SMD water, with any CCSD(T) in a local approximation (DLPNO) and near its basis limit, on B3LYP-D4's structures and vibrations of the lowest forms that a learned potential proposed, at 25 °C. Any CCSD(T) has ωB97M-V's outer waters. All methods share their arrangements, which scatter by about 6 kJ/mol a solute, so small differences between members may be chance. Against 76 potentials that were measured, or follow from measured constants, ωB97M-V's values with 12 outer waters were 0.20 V off on average (34% of their mean size), with a mean error of +0.12. The other methods' average misses were: PBE0-D3(BJ) 0.19, r²SCAN-D4 0.31, CCSD(T) 0.08 (on 12). Between like-charged cases that differ only in the ion or the ligand, the 104 changes were off by 35% of their measured mean size, and 96% of the 83 of 0.2 V or more had the right sign. Within one oxidation state, the 46 changes were off by 14% of their measured mean size, and 100% of the 35 of 0.2 V or more had the right sign. The check of ωB97M-V, whose marks were 0.3 V, 50% and 85%, was passed."], "members": [{"member": "chloride", "note": "[MnCl(H₂O)₅]²⁺ + e⁻ ⇌ [MnCl(H₂O)₅]⁺.", "ωB97M-V": 1.52, "PBE0-D3(BJ)": 1.46, "r²SCAN-D4": 0.91}, {"member": "fluoride", "note": "[MnF(H₂O)₅]²⁺ + e⁻ ⇌ [MnF(H₂O)₅]⁺.", "ωB97M-V": 1.35, "PBE0-D3(BJ)": 1.31, "r²SCAN-D4": 0.8}, {"member": "peroxide", "note": "[Mn(HO₂)(H₂O)₅]²⁺ + e⁻ ⇌ [Mn(HO₂)(H₂O)₅]⁺. Its record lists a doubt.", "ωB97M-V": 0.99, "PBE0-D3(BJ)": 0.87, "r²SCAN-D4": 0.32}], "agreement": {"margin": 0.05, "all methods": {"on_each_member's_sign": {"agree": 3, "disagree": 0}, "on_each_pair's_order": {"agree": 3, "disagree": 0}}, "PBE0-D3(BJ) against ωB97M-V": {"on_each_member's_sign": {"agree": 3, "disagree": 0}, "on_each_pair's_order": {"agree": 3, "disagree": 0}, "mean_difference": -0.0733, "mean_absolute_difference_as_percent_of_the_mean_size": 5.7, "mean_absolute_difference_in_changes_between_members_as_percent_of_their_mean_size": 15.1}, "r²SCAN-D4 against ωB97M-V": {"on_each_member's_sign": {"agree": 3, "disagree": 0}, "on_each_pair's_order": {"agree": 3, "disagree": 0}, "mean_difference": -0.61, "mean_absolute_difference_as_percent_of_the_mean_size": 47.4, "mean_absolute_difference_in_changes_between_members_as_percent_of_their_mean_size": 22.6}}}, {"quantity": "standard potential against the hydrogen electrode, in V, with no outer waters", "methods_and_checks": ["Single points in def2-TZVPD and SMD water, with any CCSD(T) in a local approximation (DLPNO) and near its basis limit, on B3LYP-D4's structures and vibrations of the lowest forms that a learned potential proposed, at 25 °C. Each species' form was chosen by ωB97M-V, allowing for outer waters, and so needn't be its lowest without them, or in another method. Against 76 potentials that were measured, or follow from measured constants, ωB97M-V's values with no outer waters were 0.47 V off on average (83% of their mean size), with a mean error of +0.43. The other methods' average misses were: PBE0-D3(BJ) 0.36, r²SCAN-D4 0.27, LC-ωPBE-D3(BJ) 0.44, CCSD(T) 0.29 (on 12). Between like-charged cases that differ only in the ion or the ligand, the 104 changes were off by 29% of their measured mean size, and 99% of the 83 of 0.2 V or more had the right sign. Within one oxidation state, the 46 changes were off by 18% of their measured mean size, and 100% of the 35 of 0.2 V or more had the right sign. The check of ωB97M-V, whose marks were 0.3 V, 50% and 85%, was missed."], "members": [{"member": "chloride", "note": "[MnCl(H₂O)₅]²⁺ + e⁻ ⇌ [MnCl(H₂O)₅]⁺.", "ωB97M-V": 2.16, "PBE0-D3(BJ)": 1.89, "r²SCAN-D4": 1.42, "LC-ωPBE-D3(BJ)": 1.97}, {"member": "fluoride", "note": "[MnF(H₂O)₅]²⁺ + e⁻ ⇌ [MnF(H₂O)₅]⁺.", "ωB97M-V": 1.73, "PBE0-D3(BJ)": 1.5, "r²SCAN-D4": 1.0, "LC-ωPBE-D3(BJ)": 1.55}, {"member": "peroxide", "note": "[Mn(HO₂)(H₂O)₅]²⁺ + e⁻ ⇌ [Mn(HO₂)(H₂O)₅]⁺. Its record lists a doubt.", "ωB97M-V": 1.22, "PBE0-D3(BJ)": 0.91, "r²SCAN-D4": 0.39, "LC-ωPBE-D3(BJ)": 1.02}], "agreement": {"margin": 0.05, "all methods": {"on_each_member's_sign": {"agree": 3, "disagree": 0}, "on_each_pair's_order": {"agree": 3, "disagree": 0}}, "PBE0-D3(BJ) against ωB97M-V": {"on_each_member's_sign": {"agree": 3, "disagree": 0}, "on_each_pair's_order": {"agree": 3, "disagree": 0}, "mean_difference": -0.27, "mean_absolute_difference_as_percent_of_the_mean_size": 15.9, "mean_absolute_difference_in_changes_between_members_as_percent_of_their_mean_size": 8.5}, "r²SCAN-D4 against ωB97M-V": {"on_each_member's_sign": {"agree": 3, "disagree": 0}, "on_each_pair's_order": {"agree": 3, "disagree": 0}, "mean_difference": -0.767, "mean_absolute_difference_as_percent_of_the_mean_size": 45.0, "mean_absolute_difference_in_changes_between_members_as_percent_of_their_mean_size": 10.6}, "LC-ωPBE-D3(BJ) against ωB97M-V": {"on_each_member's_sign": {"agree": 3, "disagree": 0}, "on_each_pair's_order": {"agree": 3, "disagree": 0}, "mean_difference": -0.19, "mean_absolute_difference_as_percent_of_the_mean_size": 11.2, "mean_absolute_difference_in_changes_between_members_as_percent_of_their_mean_size": 2.1}}}]}